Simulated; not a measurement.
{"material": "amorphous Ta₇₃Al₂₇ oxide", "nominal_atomic_percent": {"Al": 8.36, "O": 69.04, "Ta": 22.6}, "how_its_cells_were_made": "The learned potential PET-MAD-S 1.6 cooled 6 melts of about 98 atoms (starting temperature 4200 to 4400 K) at 93 to 97 K/ps, with its pressure corrected to DFT's, to 45% of their starting temperature, and then to 300 K in a few ps. VASP, in r²SCAN+rVV10 without spin, then relaxed each glass's atoms and volume at 0 K. Springs kept the hot anions from pairing. So fast a quench leaves more disorder than a real glass has, and the composition may really crystallise or unmix.", "cell": "Number 2 of 6. One cell's values scatter about the glass's.", "atoms_in_the_cell": {"Al": 8, "O": 67, "Ta": 22}, "structure": {"method": "A learned potential's quench, last relaxed in r²SCAN+rVV10 by our DFT code.", "cubic_cell_side_angstrom": 11.048, "positions_angstrom": {"Al": [[9.2, 10.12, 0.31], [8.27, 5.27, 8.18], [6.12, 3.9, 6.29], [2.46, 5.65, 10.52], [6.76, 6.62, 6.02], [2.63, 0.29, 0.91], [10.27, 10.86, 3.32], [4.23, 1.5, 2.73]], "O": [[7.62, 2.6, 0.93], [10.57, 9.56, 10.31], [3.01, 0.08, 2.63], [9.77, 0.87, 0.07], [9.9, 5.16, 7.5], [5.83, 8.19, 5.92], [5.4, 3.8, 10.81], [3.91, 2.0, 9.38], [10.42, 9.36, 4.29], [1.6, 1.56, 0.23], [5.88, 0.98, 3.02], [4.46, 3.58, 7.22], [10.54, 2.68, 8.62], [8.22, 10.04, 5.95], [10.54, 3.73, 11.05], [6.81, 7.49, 2.01], [2.84, 10.28, 5.08], [3.29, 2.08, 4.16], [3.47, 4.98, 9.24], [8.48, 7.24, 5.75], [6.4, 6.23, 10.84], [4.32, 3.25, 2.14], [6.81, 9.16, 8.46], [2.78, 7.68, 4.54], [6.41, 6.08, 4.21], [9.14, 7.39, 3.09], [8.67, 5.34, 1.1], [2.72, 9.92, 11.02], [0.63, 0.71, 3.78], [0.9, 1.97, 6.18], [1.76, 8.55, 8.79], [1.49, 8.98, 2.49], [4.13, 1.25, 0.85], [5.7, 3.52, 4.63], [9.12, 1.71, 6.06], [3.28, 7.14, 10.92], [0.83, 5.89, 9.96], [8.73, 0.47, 8.28], [2.3, 5.96, 6.68], [10.9, 10.45, 6.78], [5.38, 8.5, 10.5], [4.36, 6.06, 2.06], [7.81, 4.11, 9.47], [8.9, 4.94, 4.08], [5.32, 5.61, 6.41], [2.47, 4.21, 0.45], [8.96, 6.37, 9.64], [7.12, 6.67, 8.03], [10.11, 9.84, 1.85], [0.51, 0.5, 8.92], [6.54, 2.29, 7.08], [9.93, 8.46, 7.86], [4.45, 8.83, 2.32], [4.29, 7.54, 8.12], [4.04, 10.08, 8.54], [7.66, 4.83, 6.46], [8.87, 0.85, 3.27], [0.79, 6.57, 3.19], [6.55, 4.66, 2.13], [10.66, 7.15, 0.85], [7.6, 10.73, 0.98], [10.95, 7.16, 5.64], [8.27, 8.7, 10.73], [3.17, 1.16, 6.73], [3.19, 4.98, 4.19], [5.73, 0.06, 6.87], [0.38, 4.69, 5.16]], "Ta": [[3.86, 5.71, 7.58], [2.08, 0.99, 4.95], [9.82, 5.54, 5.7], [7.47, 1.1, 2.08], [7.83, 5.98, 2.91], [10.25, 5.66, 10.79], [5.19, 7.46, 1.2], [9.67, 8.76, 5.98], [5.38, 9.24, 7.35], [3.41, 8.76, 9.78], [7.74, 0.67, 6.81], [7.17, 7.67, 9.74], [4.92, 4.62, 3.34], [10.62, 1.36, 7.29], [7.2, 4.3, 0.17], [0.2, 9.59, 8.66], [4.57, 1.73, 7.65], [10.99, 1.98, 10.4], [10.78, 8.01, 2.49], [3.8, 2.97, 0.04], [1.74, 6.01, 4.75], [3.0, 9.21, 3.48]]}}, "density": {"method": "The volume that VASP's r²SCAN+rVV10 gave after the learned potential's quench.", "known_error": "It was 4% from the measured density (root mean square) in 45 oxide glasses and dense films.", "g_per_cm3": 6.49}, "thermal_conductivity": {"method": "Calculated by the harmonic theory of Allen and Feldman, in r²SCAN+rVV10 without spin, by our plane-wave PAW DFT code. That relaxed the cell's atoms again at its volume, to 0.003 eV/Å, and found its force constants by perturbation theory, at 500 eV and Γ. They were interpolated to 4×4×4 wavevectors, with the long-ranged forces of the Born charges. A mode's diffusivity sums its couplings to the others by the heat flux, and we gave that sum's delta function a Gaussian's standard deviation of 1.2 meV, which is four spacings of the lower half of the modes. The modes have Bose–Einstein statistics, and the structure is frozen at every temperature. Anharmonicity, the long free paths of sound waves, any electrons' heat and a film's interfaces are left out.", "known_error": "It usually reads low, and it failed its check on films. For about 55 bulk oxide glasses at room temperature, it gave a median 0.8 of the measured value, and 0.65 to 1.1 for eight in ten. About a quarter of those were measured as diffusivities, which we multiplied by our own heat capacities. For 19 oxide and nitride films the median was 0.8 too, but that range was 0.5 to 1.6, and it predicted the changes between one laboratory's films no better than assuming none. In–Zn and In–Ga–Zn oxides read 0.45 to 0.75, and no oxide of Hf or Zr could be checked. Other temperatures are nearly unchecked, and the cold values can be much lower still, as Si₃N₄'s was at 100 K.", "at_300_k_w_per_m_k": 0.605, "along_x_y_and_z_at_300_k_w_per_m_k": [0.648, 0.6, 0.569], "by_temperature_w_per_m_k": {"100 K": 0.303, "150 K": 0.411, "200 K": 0.493, "250 K": 0.556, "300 K": 0.605, "400 K": 0.673, "500 K": 0.713, "600 K": 0.739}}, "dielectric_response": {"method": "Perturbation theory in r²SCAN+rVV10 by our DFT code, on a shifted 2×2×2 mesh, with the ions' part from the harmonic modes at Γ. One soft mode can dominate that part in a cell.", "known_error": "These weren't themselves checked against measurements. In 356 oxide cells both constants were a median 2% above those of a method in VASP, whose static constant erred by about 25% against measured oxides. That one was 1.6 to 1.8 times too high for five of nine films with much La or Zr, and only 0.4 to 0.6 of the four highest measured constants, those of Nb₂O₅, SrTa₂O₆, LaLuO₃ and a bismuth borate.", "electronic_dielectric_constant": 3.69, "static_dielectric_constant": 13.3, "mean_born_charges_e": {"Al": 3.26, "O": -2.22, "Ta": 5.56}}, "run_times": ["r²SCAN+rVV10 relaxation, perturbation theory with a field and Allen–Feldman sums in our DFT code (97 atoms): 478 s on 16 vCPUs (AMD EPYC)."]}